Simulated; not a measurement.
{"formula": "CuInI4", "space_group": "I-4", "property": "spin–orbit splittings at the band edges", "method": {"name": "r²SCAN with spin–orbit coupling", "program": "dft", "known_error": "In our tests on 11 semiconductors with no atom heavier than tellurium, r²SCAN's split-off energies were typically 5% under the measured ones (in Carrier and Wei, arXiv:cond-mat/0403409), while its gaps are usually too narrow, and its spin splittings have had only one test against measurement (Sakano et al., arXiv:1205.3005)."}, "notes": ["The bands, and so the gap, were made self-consistent with spin–orbit coupling, with no atom moved.", "The remaining notes are on the crystal's structure and ground state.", "r²SCAN+rVV10 puts Cu's and Ag's filled d levels too high, so such a compound's gap is typically 1 to 2 eV too narrow, and can close.", "With spin–orbit coupling a gap in r²SCAN+rVV10 is usually too narrow, so it needn't be nearer the real one than the gap without."], "values": {"r²SCAN_gap_without_the_coupling_eV": 1.6, "r²SCAN_gap_with_the_coupling_eV": 1.44, "valence_top_at": "Γ", "conduction_bottom_at": "Γ", "valence_split_off_energy_eV": 0.41, "valence_spin_splitting_meV": 0, "valence_spin_splitting_coefficient_α_eV_Å": 0.11, "conduction_spin_splitting_meV": 0, "conduction_spin_splitting_coefficient_α_eV_Å": 0.18}, "structure": {"cell": {"a": 6.117, "c": 11.95}, "sites": [["Cu", "2a", 0, 0, 0], ["In", "2c", 0, 0.5, 0.25], ["I", "8g", 0.2624, 0.2398, 0.1187]], "relaxed_in": "r²SCAN+rVV10", "starting_structure": "a calculated one, made by putting other elements into a structure from the Materials Project or the Crystallography Open Database and relaxing it with the learned potential PET-OMat"}, "ground_state": {"method": "r²SCAN+rVV10", "program": "dft", "energy_above_hull_meV_per_atom": 0, "magnetic_order": "none"}, "notes_on_the_results": {"notes": ["Without the coupling, the valence edge at Γ has three levels within 34 meV. With it, the second pair of levels there lies 36 meV lower than the first, and the third 431 meV lower. That fits one threefold level which the crystal field has split, with a split-off energy of 412 meV, though the levels' orbitals weren't examined.", "Without the coupling, the conduction edge isn't a threefold level that lies clear of the other bands, so it gets no split-off energy.", "Spins at the valence edge: the band's two branches lie within 1 meV of each other. Near Γ they part by 2αk, with a linear coefficient α of 0.11 eV Å across [0 0 1] and next to nothing along it. The spins turn the opposite way to k as k goes round the point, in Dresselhaus's pattern. Their component along any one axis makes up at most 50% of their squared length, with each direction of k weighted by its splitting squared. Rashba's pattern makes up 0% of the spins' squared length, with the same weights.", "Spins at the conduction edge: the band's two branches lie within 1 meV of each other. Near Γ they part by 2αk, with a linear coefficient α of 0.18 eV Å across [0 0 1] and next to nothing along it. The spins turn the opposite way to k as k goes round the point, in Dresselhaus's pattern. Their component along any one axis makes up at most 50% of their squared length, with each direction of k weighted by its splitting squared. Rashba's pattern makes up 0% of the spins' squared length, with the same weights."]}, "run_times": {"this_property": ["r²SCAN single point, 2 runs (6 atoms): 6 s (4×4×4 k-mesh) and 10 s (200 k-points) on 4 vCPUs (AMD EPYC).", "r²SCAN single point with band energies, 2 runs (6 atoms, 4×4×4 k-mesh): 6 s (bands at 3 k-points) and 12 s (bands at 62 k-points) on 4 vCPUs (AMD EPYC).", "r²SCAN+SOC single point with band energies (6 atoms, 4×4×4 k-mesh, with a search for the band edges over many further k-points): 28 s on 16 vCPUs (Intel Xeon).", "Together these used 9.7 vCPU-minutes."]}}